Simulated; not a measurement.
{"material": "amorphous Y₀.₇P₀.₃O₁.₈ on monolayer WSe₂", "family": "amorphous insulators on monolayer channels", "design": {"channel": "WSe2", "host": "Y", "guest": "P", "share": 0.3, "nitrogen": 0}, "what": "one periodic stack of amorphous Y₀.₇P₀.₃O₁.₈ and monolayer WSe₂, with two interfaces", "formula": "W12Y31H8O83P13Se24", "method": "A stack is periodic, with one perfect trigonal prismatic sheet of 12 formula units between the two faces of a film of the insulator. The film was melted and quenched alone by the learned potential PET-MAD, with every mass set to 25 u, and four hydrogens on each face, which extra anions balance (two H₂O in an oxide). Restraints kept it within 21 Å, the anions apart, and each hydrogen on an anion near its face. That potential, with D3's dispersion, laid the sheet on the film and set the stack's height. Then r²SCAN+rVV10 relaxed its atoms for up to about eight steps at Γ, and r²SCAN at one other k-point lined up the sheet and the film's middle by the potentials at their atoms. The insulator's edges are medians over 6 cells of the glass alone, which PET-MAD quenched and r²SCAN relaxed. They are from PBE0 with 1/ε∞ of exact exchange, in one snapshot of PET-MAD's zero-point and 300 K vibrations. The sheet is cut from the 2H crystal, as r²SCAN+rVV10 relaxes that. Its edges are the free sheet's in HSE06, each moved as spin–orbit coupling moves r²SCAN's. The code is our DFT code, but for the crystal, the spin–orbit shifts and the glass's ε∞, which are VASP's.", "check_against_measurements": {"summary": "This method failed its check, against 20 barriers for holes by photoemission on MoS₂ and WS₂ of one or more layers. A change of insulator was 1.31 eV off (root mean square), where 0.5 was allowed and predicting no change gives 1.28. The values were 1.0 eV off, and the worst, one each of TiO₂ and ZnO, 2.5 eV. Three changes of channel on silica were 0.95 eV off, against 0.57. Six conduction edges by internal photoemission were from 0.4 eV too low to 1.4 eV too high. These figures are from before hydrogen was tethered to the anions in the melt. The channel's gap, which the barrier for electrons subtracts, is unchecked, as are the density, the permittivity and the bonds.", "properties": {}}, "caveats": ["The barriers rest on the dipoles of the film's faces, which the potential and the assumed amount of hydrogen set, and the standard errors leave that out. The potential feels no long-range field, and nothing keeps a film unpolarised. So a stack's barriers are for the film's middle, between faces whose own can differ by 2 eV. An insulator that is grown on a sheet may meet it quite differently, and its screening of the sheet's gap isn't included.", "A stack has a gap if r²SCAN gives it over 0.3 eV at its one k-point. The others are averaged in, and the mean is unsound if they are the majority.", "By our own rule, a cell is partly crystallised if its cations' strongest Bragg peak is over half a perfect crystal's. Glassy ones have 0.15 to 0.4 of it, and some lie between.", "The hybrid's gaps of these glasses can miss those of real films by about 2 eV either way. Silica's is 9.9 eV against a measured 8.9 (Afanas'ev and Stesmans, 2000).", "The quick quench leaves defects in some films, such as molecules of water, or silicon with under four anions."], "this_stack": {"electron_barrier_ev": 3.096, "hole_barrier_ev": 2.201, "r2scan_gap_at_one_k_point_ev": 2.177}, "mean_of_all_stacks": {"electron_barrier_ev": 3.003, "hole_barrier_ev": 2.295, "percent_with_a_gap": 81.25}, "partly_crystallised": false, "strongest_bragg_peak_of_the_cations": 0.325, "closest_pair_across_without_hydrogen": {"atoms": "Se–O", "angstrom": 2.96}, "hydrogens_on_no_anion": 0, "oxygens_with_two_or_more_hydrogens": 1, "quench_ps": 14.7, "structure_from_learned_potential": {"lattice_angstrom": [[11.424, 0.0, 0.0], [-5.712, 9.894, 0.0], [0.0, 0.0, 26.353]], "sites_fractional": [["W", 0.1488, 0.6528, 0.0667], ["Se", 0.8149, 0.3196, 0.0038], ["Se", 0.8156, 0.319, 0.13], ["W", 0.316, 0.9864, 0.0659], ["Se", 0.9819, 0.6515, 0.0034], ["Se", 0.982, 0.6546, 0.1295], ["W", 0.15, 0.1531, 0.0651], ["Se", 0.8146, 0.8187, 0.0026], ["Se", 0.813, 0.8183, 0.1265], ["W", 0.3157, 0.4865, 0.0664], ["Se", 0.9817, 0.1536, 0.0026], ["Se", 0.9828, 0.1519, 0.1277], ["W", 0.4807, 0.8182, 0.0669], ["Se", 0.149, 0.4867, 0.0033], ["Se", 0.1488, 0.4857, 0.1297], ["W", 0.4827, 0.3196, 0.0662], ["Se", 0.1498, 0.986, 0.0022], ["Se", 0.1494, 0.987, 0.1282], ["W", 0.646, 0.6502, 0.0655], ["Se", 0.3171, 0.3209, 0.0028], ["Se", 0.3149, 0.3186, 0.129], ["W", 0.8141, 0.9865, 0.0653], ["Se", 0.4807, 0.6526, 0.0029], ["Se", 0.4819, 0.6519, 0.1298], ["W", 0.648, 0.1525, 0.0669], ["Se", 0.3151, 0.8187, 0.0034], ["Se", 0.315, 0.8203, 0.1298], ["W", 0.815, 0.4862, 0.0669], ["Se", 0.4832, 0.153, 0.0031], ["Se", 0.4814, 0.1527, 0.1296], ["W", 0.9832, 0.8198, 0.0654], ["Se", 0.6495, 0.4852, 0.0029], ["Se", 0.648, 0.4862, 0.1296], ["W", 0.9826, 0.3203, 0.0662], ["Se", 0.6457, 0.9848, 0.0038], ["Se", 0.649, 0.9858, 0.1295], ["Y", 0.5827, 0.1944, 0.5203], ["P", 0.1744, 0.9708, 0.4156], ["O", 0.2779, 0.0717, 0.6436], ["O", 0.7431, 0.4133, 0.4969], ["O", 0.9844, 0.2941, 0.3373], ["O", 0.0636, 0.4954, 0.2706], ["O", 0.9971, 0.5778, 0.6309], ["O", 0.325, 0.7543, 0.7983], ["P", 0.3072, 0.627, 0.7701], ["Y", 0.5928, 0.8659, 0.3257], ["Y", 0.9106, 0.4751, 0.562], ["O", 0.0633, 0.0213, 0.3039], ["O", 0.1437, 0.6004, 0.3736], ["Y", 0.8234, 0.9595, 0.6719], ["O", 0.2018, 0.8563, 0.6929], ["O", 0.0416, 0.3052, 0.7223], ["O", 0.902, 0.1749, 0.8182], ["Y", 0.2602, 0.3101, 0.7572], ["O", 0.2407, 0.1186, 0.3964], ["O", 0.3192, 0.6733, 0.5783], ["O", 0.1566, 0.2543, 0.8405], ["O", 0.818, 0.6282, 0.5673], ["O", 0.5421, 0.2378, 0.6584], ["O", 0.4112, 0.6944, 0.3702], ["O", 0.2662, 0.4955, 0.7983], ["O", 0.1923, 0.8376, 0.6043], ["O", 0.9614, 0.182, 0.6387], ["O", 0.0615, 0.3118, 0.4256], ["O", 0.8414, 0.6434, 0.341], ["Y", 0.8748, 0.6662, 0.6489], ["O", 0.6926, 0.0751, 0.2908], ["O", 0.4781, 0.0053, 0.5606], ["O", 0.7502, 0.6102, 0.7839], ["O", 0.6125, 0.2782, 0.7494], ["Y", 0.5767, 0.1727, 0.3274], ["O", 0.72, 0.9742, 0.6043], ["O", 0.0742, 0.9586, 0.7791], ["P", 0.957, 0.2149, 0.3873], ["O", 0.8618, 0.4573, 0.7863], ["Y", 0.6029, 0.521, 0.5268], ["O", 0.9605, 0.1156, 0.2425], ["Y", 0.5488, 0.9002, 0.7474], ["O", 0.6379, 0.941, 0.4156], ["Y", 0.2489, 0.4555, 0.5591], ["O", 0.4542, 0.674, 0.7496], ["O", 0.7356, 0.0987, 0.4907], ["P", 0.138, 0.1087, 0.5354], ["O", 0.6885, 0.4817, 0.6868], ["O", 0.671, 0.7411, 0.3781], ["O", 0.7387, 0.85, 0.7473], ["O", 0.2092, 0.6041, 0.7268], ["O", 0.3773, 0.2127, 0.7835], ["O", 0.981, 0.0387, 0.537], ["P", 0.7843, 0.0634, 0.8488], ["Y", 0.3878, 0.2983, 0.6276], ["O", 0.164, 0.9893, 0.5403], ["O", 0.8134, 0.8977, 0.2928], ["Y", 0.2146, 0.6749, 0.6492], ["O", 0.7033, 0.4137, 0.4028], ["O", 0.7214, 0.0712, 0.7089], ["O", 0.4377, 0.6863, 0.2712], ["Y", 0.8466, 0.2654, 0.7523], ["O", 0.0657, 0.6728, 0.5131], ["O", 0.6525, 0.0263, 0.821], ["O", 0.1486, 0.879, 0.3691], ["P", 0.7972, 0.4916, 0.4465], ["Y", 0.8765, 0.8479, 0.804], ["O", 0.7842, 0.3292, 0.6832], ["Y", 0.5939, 0.0613, 0.6322], ["Y", 0.1307, 0.5393, 0.4592], ["Y", 0.508, 0.6985, 0.4453], ["O", 0.4607, 0.952, 0.3406], ["O", 0.9723, 0.9011, 0.2254], ["O", 0.025, 0.8909, 0.6474], ["O", 0.8099, 0.6311, 0.4563], ["Y", 0.6152, 0.5222, 0.3647], ["O", 0.4938, 0.3163, 0.3351], ["Y", 0.2889, 0.8452, 0.5283], ["Y", 0.2855, 0.1929, 0.3165], ["O", 0.8088, 0.1938, 0.4029], ["O", 0.4302, 0.028, 0.7594], ["O", 0.8094, 0.9475, 0.8602], ["O", 0.4767, 0.8522, 0.6656], ["O", 0.7738, 0.3465, 0.2995], ["O", 0.1969, 0.1862, 0.4866], ["O", 0.1838, 0.2394, 0.6784], ["Y", 0.8766, 0.1577, 0.5557], ["O", 0.2932, 0.4952, 0.4784], ["O", 0.772, 0.128, 0.9005], ["O", 0.604, 0.7167, 0.5206], ["O", 0.3938, 0.1078, 0.2733], ["O", 0.0314, 0.3885, 0.5336], ["Y", 0.1656, 0.8393, 0.7726], ["P", 0.0848, 0.2908, 0.6677], ["O", 0.4289, 0.4187, 0.7087], ["Y", 0.2878, 0.3375, 0.4296], ["P", 0.1762, 0.9245, 0.6458], ["O", 0.9737, 0.6993, 0.8233], ["O", 0.5013, 0.3106, 0.5545], ["O", 0.7045, 0.7351, 0.6533], ["Y", 0.8892, 0.8436, 0.3666], ["O", 0.283, 0.3744, 0.346], ["O", 0.2705, 0.9515, 0.4513], ["O", 0.4514, 0.5082, 0.591], ["P", 0.6855, 0.0814, 0.4362], ["Y", 0.6028, 0.6133, 0.7223], ["O", 0.1525, 0.4255, 0.6392], ["O", 0.7475, 0.2457, 0.5766], ["O", 0.9297, 0.4996, 0.4312], ["Y", 0.8663, 0.2429, 0.2656], ["Y", 0.257, 0.5399, 0.3219], ["O", 0.0326, 0.9162, 0.44], ["P", 0.9494, 0.9901, 0.2665], ["Y", 0.9639, 0.7918, 0.5148], ["P", 0.4797, 0.1688, 0.7807], ["O", 0.3327, 0.7468, 0.4651], ["Y", 0.3096, 0.8179, 0.3896], ["P", 0.6579, 0.3363, 0.6914], ["O", 0.5097, 0.4933, 0.4404], ["O", 0.5409, 0.1797, 0.8348], ["O", 0.9562, 0.6711, 0.7322], ["P", 0.8812, 0.5977, 0.7818], ["Y", 0.5461, 0.7455, 0.5961], ["O", 0.1986, 0.2223, 0.5767], ["O", 0.9408, 0.0771, 0.3845], ["O", 0.5812, 0.1275, 0.4329], ["Y", 0.9277, 0.5145, 0.3413], ["H", 0.8961, 0.8518, 0.2028], ["H", 0.446, 0.6845, 0.2349], ["H", 0.3545, 0.0134, 0.2654], ["H", 0.0767, 0.5486, 0.2405], ["H", 0.8435, 0.1453, 0.9244], ["H", 0.0583, 0.2151, 0.8354], ["H", 0.5805, 0.1201, 0.838], ["H", 0.1855, 0.347, 0.8499]]}, "structure_after_r2scan": {"lattice_angstrom": [[11.424, 0.0, 0.0], [-5.712, 9.894, 0.0], [0.0, 0.0, 26.353]], "sites_fractional": [["W", 0.1133, 0.5898, 0.0672], ["Se", 0.7787, 0.258, 0.0049], ["Se", 0.781, 0.2568, 0.1313], ["W", 0.2807, 0.9234, 0.0667], ["Se", 0.9462, 0.5891, 0.0039], ["Se", 0.9476, 0.5918, 0.1308], ["W", 0.1138, 0.0896, 0.0661], ["Se", 0.7795, 0.7556, 0.0031], ["Se", 0.778, 0.7547, 0.1287], ["W", 0.2795, 0.4227, 0.0669], ["Se", 0.946, 0.0902, 0.003], ["Se", 0.9467, 0.0901, 0.1285], ["W", 0.4467, 0.7564, 0.0671], ["Se", 0.1135, 0.4239, 0.0034], ["Se", 0.1134, 0.423, 0.1305], ["W", 0.4469, 0.2561, 0.0672], ["Se", 0.1142, 0.923, 0.0029], ["Se", 0.1147, 0.924, 0.1296], ["W", 0.612, 0.5881, 0.0664], ["Se", 0.2812, 0.2571, 0.0033], ["Se", 0.2789, 0.2553, 0.1303], ["W", 0.7789, 0.9227, 0.0663], ["Se", 0.4458, 0.5895, 0.0034], ["Se", 0.4465, 0.5892, 0.1302], ["W", 0.6129, 0.0892, 0.0678], ["Se", 0.28, 0.756, 0.0036], ["Se", 0.2802, 0.7569, 0.1305], ["W", 0.7799, 0.4243, 0.068], ["Se", 0.4479, 0.0901, 0.0037], ["Se", 0.4459, 0.0891, 0.1308], ["W", 0.9475, 0.7571, 0.0666], ["Se", 0.6136, 0.4221, 0.0036], ["Se", 0.6121, 0.4231, 0.1309], ["W", 0.9471, 0.2576, 0.0667], ["Se", 0.6119, 0.9233, 0.0036], ["Se", 0.6141, 0.9223, 0.1309], ["Y", 0.5917, 0.2107, 0.5204], ["P", 0.1796, 0.9864, 0.4153], ["O", 0.2831, 0.086, 0.6428], ["O", 0.7487, 0.43, 0.4961], ["O", 0.9923, 0.3233, 0.3381], ["O", 0.0715, 0.5191, 0.2709], ["O", 0.0035, 0.5885, 0.6307], ["O", 0.3506, 0.7743, 0.8021], ["P", 0.3222, 0.6486, 0.7706], ["Y", 0.5988, 0.8856, 0.3263], ["Y", 0.918, 0.4904, 0.561], ["O", 0.0692, 0.0243, 0.2969], ["O", 0.1523, 0.6202, 0.3745], ["Y", 0.8391, 0.9734, 0.6693], ["O", 0.2061, 0.8706, 0.6924], ["O", 0.0506, 0.3207, 0.7221], ["O", 0.9365, 0.2014, 0.8204], ["Y", 0.2703, 0.3274, 0.7559], ["O", 0.2443, 0.1329, 0.3946], ["O", 0.3269, 0.6914, 0.5785], ["O", 0.1891, 0.2707, 0.8433], ["O", 0.8291, 0.6441, 0.5667], ["O", 0.5499, 0.2499, 0.6581], ["O", 0.4189, 0.7132, 0.3703], ["O", 0.2794, 0.5136, 0.7964], ["O", 0.1909, 0.8493, 0.6039], ["O", 0.973, 0.2022, 0.6372], ["O", 0.0695, 0.33, 0.4261], ["O", 0.8494, 0.6646, 0.3387], ["Y", 0.8836, 0.68, 0.6481], ["O", 0.6998, 0.0973, 0.291], ["O", 0.489, 0.0224, 0.5612], ["O", 0.7565, 0.6192, 0.7839], ["O", 0.6174, 0.2918, 0.7494], ["Y", 0.5829, 0.1938, 0.3285], ["O", 0.734, 0.9905, 0.6027], ["O", 0.0861, 0.9617, 0.7799], ["P", 0.9676, 0.2376, 0.3863], ["O", 0.8653, 0.4639, 0.7856], ["Y", 0.6117, 0.5382, 0.5267], ["O", 0.9781, 0.1478, 0.2457], ["Y", 0.5653, 0.9173, 0.7453], ["O", 0.6447, 0.9588, 0.4153], ["Y", 0.2597, 0.4737, 0.5589], ["O", 0.4626, 0.6899, 0.7453], ["O", 0.7461, 0.1177, 0.4899], ["P", 0.1493, 0.1268, 0.5344], ["O", 0.6976, 0.4939, 0.6859], ["O", 0.6798, 0.7593, 0.3781], ["O", 0.7534, 0.8633, 0.7457], ["O", 0.218, 0.6381, 0.7311], ["O", 0.377, 0.2178, 0.7789], ["O", 0.9923, 0.0561, 0.5359], ["P", 0.8097, 0.0888, 0.8461], ["Y", 0.3974, 0.314, 0.627], ["O", 0.176, 0.0081, 0.5399], ["O", 0.8203, 0.9263, 0.2955], ["Y", 0.2193, 0.6886, 0.6492], ["O", 0.7155, 0.4349, 0.4013], ["O", 0.7382, 0.0843, 0.7065], ["O", 0.4469, 0.7065, 0.2719], ["Y", 0.8526, 0.2709, 0.7535], ["O", 0.076, 0.6896, 0.5123], ["O", 0.6905, 0.0717, 0.8135], ["O", 0.151, 0.8919, 0.3695], ["P", 0.8065, 0.509, 0.4461], ["Y", 0.8884, 0.8568, 0.803], ["O", 0.7895, 0.3369, 0.6841], ["Y", 0.6124, 0.0816, 0.6316], ["Y", 0.1406, 0.5585, 0.4597], ["Y", 0.5146, 0.7145, 0.4456], ["O", 0.4666, 0.9728, 0.3406], ["O", 0.9334, 0.9221, 0.2163], ["O", 0.0294, 0.9079, 0.6479], ["O", 0.8224, 0.6498, 0.4557], ["Y", 0.6239, 0.5416, 0.3647], ["O", 0.4951, 0.3331, 0.3379], ["Y", 0.2996, 0.8622, 0.5295], ["Y", 0.2889, 0.2103, 0.3156], ["O", 0.817, 0.2098, 0.4017], ["O", 0.4439, 0.0401, 0.7585], ["O", 0.8205, 0.9637, 0.8556], ["O", 0.4916, 0.8722, 0.6651], ["O", 0.7791, 0.3693, 0.2999], ["O", 0.2086, 0.204, 0.4856], ["O", 0.1923, 0.2547, 0.6778], ["Y", 0.889, 0.176, 0.5543], ["O", 0.3044, 0.5141, 0.4779], ["O", 0.7861, 0.1387, 0.8995], ["O", 0.6122, 0.733, 0.5204], ["O", 0.4051, 0.1339, 0.2722], ["O", 0.0423, 0.4061, 0.5339], ["Y", 0.1747, 0.8398, 0.7721], ["P", 0.0949, 0.3084, 0.6674], ["O", 0.4392, 0.4342, 0.7084], ["Y", 0.298, 0.3557, 0.4286], ["P", 0.1806, 0.9396, 0.6457], ["O", 0.9811, 0.7039, 0.823], ["O", 0.512, 0.3277, 0.5549], ["O", 0.7144, 0.7487, 0.6519], ["Y", 0.8977, 0.8623, 0.3664], ["O", 0.2842, 0.3901, 0.3451], ["O", 0.2767, 0.9692, 0.4509], ["O", 0.4615, 0.5256, 0.591], ["P", 0.6943, 0.0999, 0.4356], ["Y", 0.6135, 0.6286, 0.7208], ["O", 0.1671, 0.4459, 0.6407], ["O", 0.7584, 0.2633, 0.5758], ["O", 0.9377, 0.513, 0.432], ["Y", 0.872, 0.2661, 0.2666], ["Y", 0.2636, 0.5595, 0.322], ["O", 0.0386, 0.9347, 0.44], ["P", 0.9512, 0.0127, 0.2657], ["Y", 0.9753, 0.8087, 0.5148], ["P", 0.4831, 0.1791, 0.7789], ["O", 0.3423, 0.7654, 0.4655], ["Y", 0.3179, 0.8369, 0.3902], ["P", 0.665, 0.3478, 0.6916], ["O", 0.52, 0.5113, 0.4404], ["O", 0.5385, 0.195, 0.8347], ["O", 0.9608, 0.6789, 0.7318], ["P", 0.8866, 0.6049, 0.7814], ["Y", 0.5557, 0.7636, 0.5958], ["O", 0.2091, 0.2404, 0.5757], ["O", 0.9579, 0.103, 0.3799], ["O", 0.5906, 0.1471, 0.4328], ["Y", 0.9362, 0.5348, 0.3422], ["H", 0.8855, 0.8275, 0.2253], ["H", 0.457, 0.7071, 0.2357], ["H", 0.3701, 0.0415, 0.262], ["H", 0.0859, 0.5749, 0.2416], ["H", 0.8354, 0.1226, 0.926], ["H", 0.0903, 0.2335, 0.8405], ["H", 0.5925, 0.1509, 0.8393], ["H", 0.2205, 0.3626, 0.8542]]}, "definitions": "The barrier for holes is the channel's valence edge less the insulator's, and that for electrons is the insulator's conduction edge less the channel's. By our own rule, the glass's valence edge passes over one filled level for every 20 anions, which in oxides usually puts it 0.2 to 0.7 eV under the highest, and with nitrogen can put it further. Its conduction edge passes over up to as many empty levels that are spread over fewer than ten atoms.", "run_times": ["r²SCAN and HSE06 on the channel in our DFT code, 2 runs (3 to 12 atoms): 24 to 45 s each on 16 vCPUs (AMD EPYC, Intel Xeon).", "melt, quench and vibrations of the glass with PET-MAD, 6 runs (101 atoms): 1,452 to 2,289 s each on 4 vCPUs (AMD EPYC).", "r²SCAN relaxation of the glass in our DFT code, 6 runs (101 atoms): 129 to 437 s each on 16 vCPUs (AMD EPYC).", "levels of the glass in our DFT code, once with HSE06 and twice with dielectric-dependent PBE0, 6 runs (101 atoms): 184 to 382 s each on 16 vCPUs (AMD EPYC).", "melt and quench of the film with PET-MAD, 16 runs (135 atoms): 2,142 to 3,860 s each on 4 vCPUs (AMD EPYC).", "relaxation of the sheet on the film with PET-MAD and D3, 16 runs (171 atoms): 523 to 756 s each on 4 vCPUs (AMD EPYC).", "r²SCAN+rVV10 relaxation of the stack in our DFT code, 16 runs (171 atoms): 76 to 296 s each on 16 vCPUs (AMD EPYC, Intel Xeon)."]}